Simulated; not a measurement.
{"formula": "AcMn2H6", "space_group": "P6/mmm", "property": "band gap", "method": {"name": "HSE06, without phonons or spin–orbit coupling", "program": "dft", "known_error": "In our tests HSE06 closed several narrow gaps, of up to 0.3 eV, and an optical one of 0.75 eV. A zero can also be false where the real crystal has a lower symmetry."}, "notes": ["The run keeps the crystal's symmetry, so it could miss a gap that needs orbitals or charges to order.", "The remaining notes are on the crystal's structure and ground state.", "r²SCAN can give a metal moments that are too large, or that the real one lacks, and can choose the wrong order."], "values": {"band_gap_eV": 0.0}, "structure": {"cell": {"a": 4.698, "c": 4.72}, "sites": [["Ac", "1a", 0, 0, 0], ["Mn", "2d", "1/3", "2/3", 0.5], ["H", "6i", 0.5, 0, 0.2609]], "relaxed_in": "r²SCAN", "starting_structure": "a guess, made by putting other elements into another crystal's structure, and relaxing or resizing it with learned potentials"}, "ground_state": {"method": "r²SCAN", "program": "dft", "energy_above_hull_meV_per_atom": 0, "band_gap_eV": 0.0, "band_gap_with_spin_orbit_eV": 0.0, "magnetic_order": "antiferromagnetic"}, "run_times": {"this_property": ["HSE06 single point with band energies (18 atoms, 108 k-points, bands at 8 k-points, spin-polarised): 79 s on 32 vCPUs (Intel Xeon).", "PBEsol+U single point, 2 runs (18 atoms, 18 k-points, spin-polarised): 10 to 14 s each on 4 vCPUs (Intel Xeon).", "PBEsol+U search for the lowest filling of the orbitals (18 atoms, 18 k-points, spin-polarised, light settings): 1.9 min on 4 vCPUs (Intel Xeon).", "HSE06 single point (18 atoms, 108 k-points, spin-polarised): 80 s on 16 vCPUs (Intel Xeon).", "Together these used 73 vCPU-minutes."]}}